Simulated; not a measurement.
{"formula": "VRu", "space_group": "Pm-3m", "property": "electron–phonon coupling and superconductivity", "method": {"name": "An attempt at harmonic phonons and their coupling to the electrons by linear response in r²SCAN, without spin–orbit coupling", "program": "dft", "known_error": "In our tests, several metals that have been made had an imaginary phonon in PBEsol, and of the 48 that didn't, three had one in r²SCAN."}, "notes": ["The run wasn't on the structure given, but on the one to which it relaxes again in r²SCAN without moments.", "The remaining notes are on the crystal's structure and ground state.", "A real form can lie above another if it is made at high pressure or temperature. DFT can also misrank two forms, as r²SCAN puts rutile above anatase, and hcp Co above bcc.", "r²SCAN can give a metal moments that are too large, or that the real one lacks, and can choose the wrong order."], "values": {"electron_phonon_coupling_lambda": null, "superconducting_temperature_K": null}, "structure": {"cell": {"a": 2.997}, "sites": [["V", "1a", 0, 0, 0], ["Ru", "1b", 0.5, 0.5, 0.5]], "relaxed_in": "r²SCAN", "starting_structure": "a calculated one from the Materials Project"}, "ground_state": {"method": "r²SCAN", "program": "dft", "energy_above_hull_meV_per_atom": 16, "magnetic_order": "ferromagnetic"}, "notes_on_the_results": {"notes": ["No value is given. The ground state has moments, which a run in PBEsol didn't keep, and this calculation is of the crystal without them.", "In r²SCAN it has an imaginary harmonic phonon, of 6.8i meV at q = (0.2, 0.2, 0.2) in the reciprocal axes of the cell that is given. The crystal may distort, or be held by its atoms' own motion, or the functional may be wrong. In that phonon, Ru has 57% of the atoms' mean square displacement and V 43%. Of the mean square motion between Ru and its nearest neighbours (V), 21% is along the bonds and the rest across them. The run stops at the first plainly imaginary phonon, so any that it hadn't reached may be more so.", "The remaining notes are on the crystal's structure and ground state.", "Another structure of this formula, one from OQMD in space group Pmma, lies 6 meV per atom below the crystal."]}, "run_times": {"this_property": ["r²SCAN single point (2 atoms, 500 k-points): 2 s on 4 vCPUs (AMD EPYC).", "r²SCAN relaxation, 2 runs (2 atoms): 13 s (3,456 k-points, 5 steps) and 16 s (8,788 k-points, 4 steps) on 4 vCPUs (AMD EPYC).", "r²SCAN DFPT electron–phonon coupling with its ground state, Boltzmann resistivity and Eliashberg equations, stopped early after an imaginary phonon, 2 runs (2 atoms): 5.5 min (15×15×15 k-mesh, 5×5×5 q-mesh) and 6.8 min (1,458 k-points, 54-point q-mesh) on 16 vCPUs (AMD EPYC).", "Together these used 3.3 vCPU-hours."]}}